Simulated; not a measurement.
{"formula": "BaCa4Ag5", "space_group": "P4/mmm", "property": "optical response and colour of a metal", "method": {"name": "r²SCAN", "program": "dft", "known_error": "In our tests on 21 metals, its reflectance near 633 nm missed the measured one by 4 percentage points in the median, but by 19 to 28 in copper, TiN and AuAl₂, and in an earlier test by 38 in VN."}, "notes": ["The spectrum is that of independent particles, without local fields or spin–orbit coupling. The free electrons' damping isn't calculated, but taken as 0.1 eV. The transitions between bands are smeared by 0.1 eV, and their lifetimes, which would smooth peaks and dips, are left out.", "A reflectance is a flat surface's at normal incidence, and the colour is that of its mirror reflection in daylight. They and ε are means over polarisations. The film is free-standing and has that mean ε, and the sunlight is AM1.5G. The sphere is far smaller than the wavelength, and a value for a range is a mean over photon energy.", "r²SCAN puts the filled d bands of Ag too high, so any transitions from them begin too low, in a true metal by some tenths of an eV.", "The lowest plasmon is taken as the first energy at which ε₁ rises through zero with an ε₂ under 2, or under 5 if that zero is sharp. The strongest peak of energy loss can lie far higher."], "structure": {"cell": {"a": 3.774, "c": 18.677}, "sites": [["Ba", "1a", 0, 0, 0], ["Ca", "2g", 0, 0, 0.2119], ["Ca", "2g", 0, 0, 0.4041], ["Ag", "1d", 0.5, 0.5, 0.5], ["Ag", "2h", 0.5, 0.5, 0.1235], ["Ag", "2h", 0.5, 0.5, 0.3065]], "relaxed_in": "r²SCAN", "starting_structure": "a calculated one from the Alexandria database"}, "values": {"unscreened_plasma_energy_of_free_electrons_eV": 4.79, "least_unscreened_plasma_energy_over_polarisations_eV": 4.26, "polarisation_of_plasmon_and_onset": "across c", "lowest_plasmon_eV": 7.13, "interband_onset_eV": null, "reflectance_percent": {"450 nm": 50, "550 nm": 55, "633 nm": 56, "650 nm": 56}, "permittivity_at_633_nm": {"ε1": -5.5, "ε2": 11}, "interband_ε2": {"0.5 eV": 53, "0.75 eV": 16, "1 eV": 7.9, "1.25 eV": 5.5, "1.5 eV": 6.9, "2 eV": 10, "3 eV": 5.4, "5 eV": 3.1}, "plasmonic_quality_−ε1/ε2_at_633_nm": 0.5, "colour_CIELAB": {"L*": 79, "a*": -2, "b*": 5, "C*": 5}, "sunlight_absorbed_by_an_opaque_piece_percent": 33, "daylight_through_a_10_nm_film_percent": 44, "width_of_hyperbolic_range_eV": 0.0, "absorption_of_a_small_sphere_in_water_um2_per_um3": {"400 to 700 nm": 38, "700 to 1350 nm": 9.3}, "mean_interband_ε2_from_800_to_2500_nm": 13}, "ground_state": {"method": "r²SCAN", "program": "dft", "energy_above_hull_meV_per_atom": 39, "magnetic_order": "none"}, "notes_on_the_results": {"notes": ["The free electrons' plasma energy is 4.79 eV (5.0 across c and 4.3 along c). The plasmon is given for light polarised across c, where the crystal conducts best. That polarisation's ε₁ first rises through zero at 4.04 eV, but with an ε₂ of 2.9 that is too damped to count as a plasmon. With such a loss a zero counts only if its width is under a fifth of its energy, and this one's width is 1.73 eV. The lowest zero that is sharp, or has little loss, is the plasmon at 7.13 eV. By axis, the lowest plasmons are: 7.13 eV (a zero at 4.04 eV is too damped) across c and 6.97 eV (a zero at 4.11 eV is too damped) along c.", "Up to 8 eV, the mean ε₂ of the transitions between bands has local peaks of 11 at 1.9 eV and 3.7 at 4.5 eV. For light polarised across c, the ε₂ of the transitions between bands is already over 1 at 0.3 eV, the lowest energy that is looked at, so no onset is given. A clear window, in which it stays under 1 just above the plasmon, is looked for only where the plasmon lies under 5 eV.", "At 633 nm, by axis, ε is −4.1 + 7.3i across c and −8.2 + 18i along c. Depending on the polarisation, it reflects 52% across c and 62% along c, a contrast of 10 points.", "Between 0.5 and 5 eV, a small sphere of it in water absorbs with its most prominent peak at 3.49 eV, where its cross-section for each volume is 103 μm² per μm³ and ε is −2.7 + 2.6i for the polarisation that absorbs most. The sphere's plasmon needs ε₁ near −3.5 and a small ε₂.", "From 4.83 eV to 5.39 eV, ε₁ is negative for one polarisation and positive for another, and that is the widest of several such stretches. But to count as hyperbolic it has to be larger in size than ε₂ in both, and no such range is 0.05 eV wide. Within that stretch it comes nearest at 4.90 eV, where ε is 0.22 + 2.9i across c and −0.24 + 3.3i along c."]}, "run_times": {"this_property": ["r²SCAN single point with independent-particle optics (10 atoms, 256 k-points, 128-point k-mesh for the optics, 175 bands, k·p interpolation between the k-points): 1.8 min on 4 vCPUs (AMD EPYC)."]}}